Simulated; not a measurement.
{"formula": "Sc5Cu4Ag", "space_group": "P4/mmm", "property": "relaxed structure and formation energy", "method": {"name": "r²SCAN", "program": "dft", "known_error": "On alloys and other crystals with few anions or none in our tests, it missed measured formation enthalpies by 0.05 eV per atom and volumes by 1.5% on average. Its competing phases and elements may have used any of our builds. Put on one zero, their energies agreed within 0.13 meV per atom in nine of ten, but about one magnetic run in fifty ended in another state."}, "notes": ["A learned potential took the relaxation's first steps, and DFT finished it. No distortion of lower symmetry was looked for, except any that an order of spins or orbitals brings, so the crystal may be unstable against one.", "The hull is built from a list of measured and predicted phases of these elements, in the same method. Most of those were relaxed by a learned potential and then loosely by DFT, which in a few left the potential's cell as it was.", "In our tests the cohesive energies of 22 transition metals missed by 0.4 eV per atom on average, and a compound carries its elements' errors in proportion.", "The states at the Fermi level are averaged over about 0.1 eV.", "A label such as Sc1 counts that element's sites, in the structure's order.", "The formation energy is relative to hcp Sc (ferromagnetic in r²SCAN, unlike the real metal; the moments lower that metal by about 40 meV per Sc atom), fcc Cu and fcc Ag.", "Our list of phases has no other structure of this formula, so none was compared."], "values": {"formation_energy_eV_per_atom": -0.267, "energy_above_hull_meV_per_atom": 2, "cohesive_energy_eV_per_atom": 4.13, "band_gap_eV": 0.0, "states_at_fermi_level_per_eV_per_atom": 0.64, "unenhanced_sommerfeld_coefficient_mJ_per_K2_per_mol_of_atoms": 1.51, "density_g_per_cm3": 5.56, "volume_Å3_per_atom": 17.53, "magnetic_order": "none", "dimensions_of_bonding": 3, "is_polar": false, "nearest_neighbours_Å": {"Sc–Cu": 2.8, "Sc–Ag": 2.95}, "neighbours": {"Sc1": "8 Cu at 2.81 Å and 6 Sc (2 at 3.21 and 4 at 3.26 Å)", "Sc2": "8 Cu at 2.81 Å and 6 Sc (1 at 3.20, 1 at 3.21 and 4 at 3.26 Å)", "Sc3": "4 Cu at 2.80 Å, 4 Ag at 2.95 Å and 6 Sc (1 at 3.20, 4 at 3.26 and 1 at 3.69 Å)", "Cu1": "8 Sc at 2.81 Å and 6 Cu (1 at 3.21, 1 at 3.22 and 4 at 3.26 Å)", "Cu2": "8 Sc (4 at 2.80 and 4 at 2.81 Å) and 5 Cu (1 at 3.22 and 4 at 3.26 Å)", "Ag": "8 Sc at 2.95 Å and 4 Ag at 3.26 Å"}, "shortest_distances_of_other_pairs_Å": {"Cu–Ag": 3.43}, "lowest_mixture_of_other_formulas": [{"formula": "ScCu", "space_group": "Pm-3m", "share_of_atoms": 0.8, "formation_energy_eV_per_atom": -0.27, "structure_is_from": "the Materials Project"}, {"formula": "ScAg", "space_group": "Pm-3m", "share_of_atoms": 0.2, "formation_energy_eV_per_atom": -0.266, "structure_is_from": "the Materials Project"}], "energy_above_that_mixture_meV_per_atom": 2}, "structure": {"cell": {"a": 3.259, "c": 16.5}, "sites": [["Sc", "1a", 0, 0, 0], ["Sc", "2g", 0, 0, 0.1945], ["Sc", "2g", 0, 0, 0.3882], ["Cu", "2h", 0.5, 0.5, 0.0973], ["Cu", "2h", 0.5, 0.5, 0.2922], ["Ag", "1d", 0.5, 0.5, 0.5]], "relaxed_in": "r²SCAN", "before_relaxation": {"source": "a calculated one from the Alexandria database", "space_group": "P4/mmm", "cell": {"a": 3.26, "c": 16.845}, "sites": [["Sc", "1a", 0, 0, 0], ["Sc", "2g", 0, 0, 0.1946], ["Sc", "2g", 0, 0, 0.3887], ["Cu", "2h", 0.5, 0.5, 0.0972], ["Cu", "2h", 0.5, 0.5, 0.2926], ["Ag", "1d", 0.5, 0.5, 0.5]]}}, "notes_on_the_results": {"notes": ["The relaxed crystal is itself among the listed phases, one from Alexandria.", "No lower state came from starting with parallel or opposed spins."]}, "run_times": {"relaxation_and_ground_state": ["The learned potential PET-MAD, first guess at the structure, which DFT may not use (10 atoms): 12 s on 4 vCPUs (AMD EPYC).", "r²SCAN single point, 10 runs (10 atoms): from 7 s (256 k-points, light settings) to 22 s (256 k-points, spin-polarised, light settings) on 4 vCPUs (AMD EPYC), summing to 2.2 min.", "r²SCAN single point, 2 runs (20 atoms, 128 k-points, spin-polarised, light settings): 14 to 19 s each on 16 vCPUs (AMD EPYC).", "r²SCAN relaxation, 2 runs (10 atoms): 11 s (256 k-points, 6 steps) and 13 s (484 k-points, 4 steps) on 16 vCPUs (AMD EPYC).", "r²SCAN single point with band energies (10 atoms, 288 k-points, bands at 141 k-points): 13 s on 16 vCPUs (AMD EPYC).", "Together these used 28 vCPU-minutes."]}}